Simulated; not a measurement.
{"formula": "ZnCrSF5", "space_group": "P1", "property": "surface energy and band edges", "of": {"face": "(0 1 1)", "terminations": ["S, with F at 0.20 Å beneath it as cut", "F, with Zn at 0.24 Å beneath it as cut"]}, "method": {"name": "r²SCAN+U (U = 1 eV on Cr) on a slab", "program": "dft"}, "notes": ["The cut breaks 2.3 Cr–F (1.91 Å), 2.3 Zn–F (1.99 Å) and 2.3 Zn–S (2.45 Å) bonds per nm², for the two new faces together.", "The slab's two sides differ, so its energy and stress are their means, and any pair of numbers is in the order of the terminations.", "With a U, the d or f electrons at a face may have several states, and no other was sought.", "The slab is bare and stoichiometric. A learned potential (PET-OMat) chose its cut.", "The remaining notes are on the crystal's structure and ground state.", "In our tests on five chlorides and bromides, the gap in r²SCAN with a U was up to 1.5 eV too narrow. We have tested no fluoride, whose gap may be several eV too narrow.", "r²SCAN+U can choose the wrong magnetic order, or give one to a crystal that really has none."], "caution": "Some of these results are doubtful; see the notes after them.", "structure": {"cell": {"a": 6.148, "b": 6.894, "c": 7.156, "alpha": 62.41, "beta": 79.26, "gamma": 95.75}, "sites": [["Zn", "1a", 0, 0, 0], ["Zn", "1a", 0.4246, 0.3697, 0.3742], ["Cr", "1a", 0.9195, 0.4895, -0.0137], ["Cr", "1a", 0.9191, 0.4747, 0.4943], ["S", "1a", 0.2342, 0.0715, 0.3584], ["S", "1a", 0.3343, 0.177, 0.0483], ["F", "1a", 0.2426, 0.5816, 0.3863], ["F", "1a", 0.2197, 0.4447, 0.8927], ["F", "1a", 0.6333, 0.5423, 0.0818], ["F", "1a", 0.5989, 0.3447, 0.5787], ["F", "1a", 0.8579, 0.7472, 0.2931], ["F", "1a", 0.8826, 0.5793, 0.7012], ["F", "1a", 0.8085, 0.1845, 0.0739], ["F", "1a", 1.063, 0.7872, -0.1019], ["F", "1a", 0.9484, 0.3821, 0.2781], ["F", "1a", 0.9916, 0.2019, 0.692]], "relaxed_in": "r²SCAN+U (U = 1 eV on Cr)", "starting_structure": "a calculated one from the Alexandria database", "slab": {"atoms": 48, "thickness_A": 18.0, "surface_cell": {"a": 6.15, "b": 7.28, "gamma": 106.1}}}, "values": {"mean_surface_energy_J_per_m2": null, "ionisation_energy_eV": null, "electron_affinity_eV": null}, "ground_state": {"method": "r²SCAN+U", "program": "dft", "energy_above_hull_meV_per_atom": 175, "magnetic_order": "ferrimagnetic"}, "notes_on_the_results": {"notes": ["As cut, the slab has an electric field inside, from a polar cut or from charge that passes between its sides, and it wasn't relaxed. Another termination of this face needn't have one. Such a field tilts a slab's levels, and makes its energy depend on its thickness. So its figures are unreliable, and none is given as a value.", "The remaining notes are on the crystal's structure and ground state.", "The crystal's relaxation moved far from the starting structure.", "Its opposed Cr moments are equal, as in an antiferromagnet, and it counts as ferrimagnetic only because no symmetry relates their sites."], "on_the_method": {"known_error": "None applies, since it gives no value."}}, "run_times": {"this_property": ["The learned potential PET-OMat, first guess at the structure, which DFT may not use (16 atoms): 15 s on 4 vCPUs (AMD EPYC).", "The learned potential PET-OMat, screening and relaxations of candidate slabs, 6 runs (at most 96 atoms): from 1.9 min (1 face) to 8.4 min (13 faces) on 16 vCPUs, summing to 21 min.", "r²SCAN+U single point, 41 runs (spin-polarised): from 13 s (16 atoms, 45 k-points) to 30 min (96 atoms, 36 k-points, cell with vacuum) on 16 vCPUs (AMD EPYC), summing to 3.5 h.", "r²SCAN+U single point (160 atoms, 35 k-points, spin-polarised, cell with vacuum): 27 min on 32 vCPUs (AMD EPYC).", "r²SCAN+U relaxation in a fixed cell, 3 runs (spin-polarised, cell with vacuum): from 1.7 min (48 atoms, 6 k-points, 7 steps) to 10 min (80 atoms, 30 k-points, 6 steps) on 16 vCPUs (AMD EPYC), summing to 15 min.", "r²SCAN+U single point with band energies, 2 runs (spin-polarised): 11 s (16 atoms, 36 k-points, bands at 1 k-point) and 16 min (80 atoms, 56 k-points, bands at 20 k-points, cell with vacuum) on 16 vCPUs (AMD EPYC).", "HSE06 single point with band energies (16 atoms, 36 k-points, bands at 4 k-points, spin-polarised): 56 s on 16 vCPUs (AMD EPYC).", "HSE06 single point (48 atoms, 9 k-points, spin-polarised, cell with vacuum): 7.1 min on 16 vCPUs (AMD EPYC).", "Together these used 86 vCPU-hours.", "These runs were for 12 cuts of its faces together."]}}